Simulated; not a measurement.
{"formula": "KBaFeF6", "space_group": "P312", "property": "relaxed structure and formation energy", "method": {"name": "r²SCAN+U (U = 2.5 eV on Fe)", "program": "dft", "known_error": "On oxides and halides with a U in our tests, it missed measured formation enthalpies by 0.03 eV per atom and volumes by 1% on average. Its competing phases and elements may have used any of our builds. Put on one zero, their energies agreed within 0.13 meV per atom in nine of ten, but about one magnetic run in fifty ended in another state."}, "notes": ["A learned potential took the relaxation's first steps, and DFT finished it. No distortion of lower symmetry was looked for, except any that an order of spins or orbitals brings, so the crystal may be unstable against one.", "The hull is built from a list of measured and predicted phases of these elements, in the same method. Most of those were relaxed by a learned potential and then loosely by DFT, which in a few left the potential's cell as it was.", "The energies of the metals with a U, and of O₂, F₂ and Cl₂, each have a shift that is fitted to measured formation enthalpies.", "In our tests on fluorides of Cr and Co, the method favoured the metal's higher valence by about 0.2 eV per metal atom, which bears on the energy above the hull.", "The formation energy is relative to bcc K, bcc Ba, Fe's fitted energy and F₂'s fitted energy.", "Our list of phases has no other structure of this formula, so none was compared.", "Its gap is called direct or indirect in the zone of the magnetic cell, which is twice as large as the crystal's primitive cell and folds its bands.", "In our tests on five chlorides and bromides, the gap in r²SCAN with a U was up to 1.5 eV too narrow. We have tested no fluoride, whose gap may be several eV too narrow.", "r²SCAN+U can choose the wrong magnetic order, or give one to a crystal that really has none."], "caution": "Some of these results are doubtful; see the notes after them.", "structure": {"cell": {"a": 5.998, "c": 5.22}, "sites": [["K", "1a", 0, 0, 0], ["Ba", "1d", "1/3", "2/3", 0.5], ["Fe", "1e", "2/3", "1/3", 0], ["F", "6l", 0.4083, 0.0579, 0.7864]], "relaxed_in": "r²SCAN+U (U = 2.5 eV on Fe)", "before_relaxation": {"source": "a calculated one from the Alexandria database", "space_group": "P312", "cell": {"a": 6.06, "c": 5.291}, "sites": [["K", "1a", 0, 0, 0], ["Ba", "1d", "1/3", "2/3", 0.5], ["Fe", "1e", "2/3", "1/3", 0], ["F", "6l", 0.4083, 0.058, 0.7867]]}}, "values": {"formation_energy_eV_per_atom": -3.235, "energy_above_hull_meV_per_atom": 70, "band_gap_eV": 4.12, "gap_is_direct": true, "least_direct_gap_eV": 4.12, "density_g_per_cm3": 3.54, "volume_Å3_per_atom": 18.07, "magnetic_order": "antiferromagnetic", "kind_of_order_is_decided_in_this_method": false, "net_moment_μB_per_formula_unit": 0.0, "dimensions_of_bonding": 3, "is_polar": false, "nearest_neighbours_Å": {"Fe–F": 1.95, "K–F": 2.55, "Ba–F": 2.62}, "neighbours": {"K": "6 F at 2.55 Å", "Ba": "6 F at 2.62 Å [BaF₆ octahedron, angles 79 to 102°]", "Fe": "6 F at 1.95 Å [FeF₆ octahedron, angles 86 to 93°]", "F": "1 Fe at 1.95 Å, 1 K at 2.55 Å and 1 Ba at 2.62 Å"}, "shortest_distances_of_other_pairs_Å": {"K–Fe": 3.46}, "lowest_mixture_of_other_formulas": [{"formula": "K2FeF5", "space_group": "C2/m", "share_of_atoms": 0.444, "formation_energy_eV_per_atom": -2.925, "structure_is_from": "the Materials Project"}, {"formula": "BaFeF5", "space_group": "P2_1/c", "share_of_atoms": 0.389, "formation_energy_eV_per_atom": -3.359, "structure_is_from": "the Materials Project"}, {"formula": "BaF2", "space_group": "Fm-3m", "share_of_atoms": 0.167, "formation_energy_eV_per_atom": -4.197, "structure_is_from": "the Materials Project"}], "energy_above_that_mixture_meV_per_atom": 70}, "notes_on_the_results": {"notes": ["The lowest orders that were compared lie within 1 meV per magnetic atom of each other, so in this method the crystal would order only below about 10 K, if at all, unless other pairs of spins couple more strongly.", "Through its 6 F, Ba shares corners with 6 Fe. Through its 6 F, Fe shares corners with 6 Ba. That count leaves out K.", "The magnetic order is undecided, since the lowest states are too close to rank with confidence.", "The gap depends on the order: in r²SCAN+U and on the same k-points, another state, with a net moment of 5.0 μB per formula unit, has a gap that is 0.13 eV narrower.", "Occupations of the d shells' natural orbitals, out of 1 for each spin, with U = 2.5 eV on Fe: Fe, majority 0.99 × 5 and minority 0.20 × 2, 0.08 × 3."]}, "run_times": {"relaxation_and_ground_state": ["The learned potential PET-OMat, first guess at the structure, which DFT may not use (9 atoms): 10 s on 4 vCPUs (AMD EPYC).", "r²SCAN+U single point, 9 runs: from 9 s (9 atoms, 80 k-points, light settings) to 40 s (9 atoms, 7×7×7 k-mesh, spin-polarised) on 4 vCPUs (Intel Xeon), summing to 3.6 min.", "r²SCAN+U single point, 2 runs (18 atoms, spin-polarised): 5 s (48 k-points, light settings) and 7 s (150 k-points) on 16 vCPUs (AMD EPYC).", "r²SCAN+U relaxation (9 atoms, 80 k-points, spin-polarised, 6 steps): 37 s on 4 vCPUs (Intel Xeon).", "r²SCAN+U single point with band energies, 2 runs (18 atoms, 150 k-points, spin-polarised): 23 s (bands at 40 k-points) and 40 s (bands at 42 k-points) on 16 vCPUs.", "Together these used 38 vCPU-minutes."]}}